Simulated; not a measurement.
{"formula": "ScNbCr4", "space_group": "F-43m", "property": "electric field gradients and quadrupole couplings", "method": {"name": "r²SCAN", "program": "dft", "known_error": "In our tests on 74 crystals, none a known magnet or with a U, 83 quadrupole couplings lay typically 10% from the measured ones, but small ones can be far off, and in four salts with nearly degenerate d orbitals Fe's Mössbauer splittings were mostly 1.6 to 3 times too large."}, "notes": ["The gradients are for atoms at rest. Vzz is the tensor's principal value of largest size. A coupling is the size of eQVzz/h, for the isotope's tabulated quadrupole moment Q (Stone, IAEA, INDC(NDS)-0833, 2021).", "The gradients are those of the magnetic state, whose order, uneven filling of the orbitals or slight distortion can give a site a gradient or an asymmetry that the structure's symmetry forbids. Where it makes a site's atoms differ, the largest is given. An NQR line leaves out the hyperfine field of that order, which would split it.", "The remaining notes are on the crystal's structure and ground state.", "r²SCAN puts the magnetic metals Cr, Fe and Co too low in energy beside many of their compounds, so one that has been made can seem unstable, most of all where that element is among its competing phases.", "r²SCAN can give a metal moments that are too large, or that the real one lacks, and can choose the wrong order."], "caution": "Some of these results are doubtful; see the notes after them.", "values": {"sites": {"Sc": {"Vzz_1e21_V_per_m2": 0.44, "asymmetry": 0.17, "isotope": "45Sc", "quadrupole_coupling_size_MHz": 2.33, "highest_NQR_line_MHz": 0.498}, "Nb": {"Vzz_1e21_V_per_m2": -2.52, "asymmetry": 0.48, "isotope": "93Nb", "quadrupole_coupling_size_MHz": 19.5, "highest_NQR_line_MHz": 3.2}, "Cr": {"Vzz_1e21_V_per_m2": -1.58, "asymmetry": 0.78, "Vzz_axis": "at 58° to its shortest bond (to Cr)", "isotope": "53Cr", "quadrupole_coupling_size_MHz": 5.73, "highest_NQR_line_MHz": 3.14}}}, "structure": {"cell": {"a": 7.103}, "sites": [["Sc", "4a", 0, 0, 0], ["Nb", "4c", 0.25, 0.25, 0.25], ["Cr", "16e", 0.625, 0.625, 0.625]], "relaxed_in": "r²SCAN", "starting_structure": "a calculated one from the Alexandria database"}, "ground_state": {"method": "r²SCAN", "program": "dft", "energy_above_hull_meV_per_atom": 205, "magnetic_order": "antiferromagnetic", "kind_of_order_is_decided_in_this_method": false}, "notes_on_the_results": {"notes": ["By Löwdin's projections, Cr's d orbitals hold 5.17 electrons, and dxy + dx²−y² − (dxz + dyz)/2 − dz² is −0.03, with z along the axis of Vzz. These counts move charge from anions to cations, so they compare only between sites with like neighbours, and to about 0.03 electron. A positive imbalance makes Vzz more positive, but uneven p orbitals, which aren't counted, often outweigh it.", "At Sc and Nb, a coarser mesh of k-points may change the gradient by up to a quarter, or by 0.04 × 10²¹ V/m² where it is small.", "The remaining notes are on the crystal's structure and ground state.", "The magnetic order is undecided, since the lowest states are too close to rank with confidence.", "In its magnetic order, a distortion strains the crystal by up to 2.4% and shifts atoms by up to 0.02 Å, which is averaged out in the structure that is given."]}, "run_times": {"this_property": ["r²SCAN single point with electric field gradients, 2 runs (12 atoms, spin-polarised): 42 s (500 k-points) and 80 s (972 k-points) on 16 vCPUs (AMD EPYC).", "r²SCAN single point (12 atoms, 500 k-points, spin-polarised): 49 s on 16 vCPUs (AMD EPYC).", "Together these used 46 vCPU-minutes."]}}